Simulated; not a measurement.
{"formula": "CuVTe2", "space_group": "P2_1/m", "property": "magnetocrystalline anisotropy and orbital moments", "method": {"name": "r²SCAN with spin–orbit coupling, in the projected form, by second variation, summed by tetrahedra", "program": "dft", "known_error": "On 20 ferromagnetic metals in our tests, given their measured structures and orders, it had the measured easy direction for 16 and the anisotropy constant within a factor of two for 10, but another order can reverse its sign. r²SCAN has no unique form for spins that can tilt. On 60 random magnets with small cells, in the DFT code but with smearing, older PAW data and coarser k-meshes, the spin–orbit part in its multicollinear form, which we trust less, differed from the projected form's by a median of 21%, and had the other sign for 6. In the projected form, second variation came within 10% of self-consistent runs for 56 of the 58 of those that had both."}, "notes": ["These values belong to the calculated collinear order, which may well not be the real one, and another order would have others.", "The anisotropy field is 2K/M, the magnetic hardness is √(K/μ₀M²), and the bound on the energy product is for a coercivity as large as that field.", "The anisotropy is for 0 K, and includes the dipolar energy. We haven't tested the orbital moments against measurements.", "An element's sites are numbered as they come in the structure.", "The remaining notes are on the crystal's structure and ground state.", "r²SCAN can give a metal moments that are too large, or that the real one lacks, and can choose the wrong order."], "caution": "The crystal's structure or ground state is in some doubt; see the notes after the results.", "structure": {"cell": {"a": 6.804, "b": 4.039, "c": 7.08, "beta": 108.71}, "sites": [["Cu", "2e", 0.1029, 0.25, 0.095], ["V", "2e", 0.299, 0.25, 0.5043], ["Te", "2e", 0.5067, 0.25, 0.2398], ["Te", "2e", 0.9904, 0.25, 0.7078]], "relaxed_in": "r²SCAN", "starting_structure": "a calculated one from the Alexandria database"}, "values": {"anisotropy_constant_MJ_per_m3": 1.02, "anisotropy_energy_meV_per_magnetic_atom": 0.58, "easy_axis": "b", "hard_axis": "[0.16 0 1]", "direction_is_clear_of_the_k_point_error": true, "anisotropy_field_T": 10, "magnetic_hardness_parameter": 4.44, "bound_on_the_energy_product_kJ_per_m3": 13, "spin_magnetisation_T": 0.25, "orbital_moments_μB": {"spins along b": {"V": -0.02, "Te1": 0.022, "Te2": 0.012}, "spins along [1 0 0.17]": {"V": -0.012, "Te1": 0.017, "Te2": 0.009}}}, "ground_state": {"method": "r²SCAN", "program": "dft", "energy_above_hull_meV_per_atom": 6, "magnetic_order": "ferromagnetic", "kind_of_order_is_decided_in_this_method": false}, "notes_on_the_results": {"notes": ["Spin–orbit coupling is added to the collinear state by second variation. In r²SCAN the spin moments within atomic spheres are Cu −0.04, V 2.08, Te1 −0.13, Te2 −0.09 μB.", "The easiest direction is b. Spins along [1 0 0.17] cost 0.58 meV per magnetic atom more, and along [0.16 0 1], the hardest, 2.39. The barrier between the first two is K = 1.02 MJ/m³, to within about 0.21 from the k-points and how they are summed.", "In meV per magnetic atom, the energy along [1 0 0.17] less that along b is made of +0.341 from spin–orbit coupling in second variation with smearing, +0.243 from removing the smearing and +0.001 from the dipolar fields between the atoms (without a sample's shape). Half the change in each element's spin–orbit energy is Cu −0.061, V −0.014, Te +0.164. That splits what two elements cause together equally between them, and would add up to the first part if second order were exact. Here the shares add up to +0.089, which is far from it, so they are at best a rough guide to which element causes the anisotropy.", "Orbital moments are means over a site's atoms, projected on orthogonalised (Löwdin) atomic orbitals, in second variation, and positive where parallel to the atom's spin.", "The dipolar part is summed over the spin density of the run without spin–orbit coupling. It leaves out each atom's field on itself, taking an atom to be all the points that lie nearest to it.", "In its projected form, r²SCAN sees the spin density only along the direction that is being tested, so a tilt of the spins away from that direction has no exchange field.", "The finest k-mesh has 6,804 points. The directions' energies are summed on it by tetrahedra, which have no smearing but converge more slowly with the k-mesh. The density, the spin and orbital moments and the elements' shares have a Gaussian smearing of 0.1 eV. The PAW data and the cutoff, of 495 eV, are the defaults of the DFT code.", "The remaining notes are on the crystal's structure and ground state.", "The magnetic order is undecided, since the lowest states are too close to rank with confidence."]}, "run_times": {"this_property": ["r²SCAN single point (8 atoms, 252 k-points, spin-polarised): 21 s on 8 vCPUs (Intel Xeon).", "NumPy and SciPy, dipolar sum over the spin density: 3 s on 8 vCPUs (Intel Xeon).", "r²SCAN single point with force-theorem magnetic anisotropy, continued from the converged state, 2 runs (8 atoms, 252 k-points, spin-polarised): 3.5 min (2,016-point k-mesh for the non-self-consistent bands) and 8.0 min (6,804-point k-mesh for the non-self-consistent bands) on 8 vCPUs (Intel Xeon).", "Together these used 95 vCPU-minutes."]}}